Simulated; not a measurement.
{"formula": "Rb3PaSe4", "space_group": "Cmmm", "property": "spin–orbit splittings at the band edges", "method": {"name": "r²SCAN with spin–orbit coupling", "program": "dft", "known_error": "In our tests on 11 semiconductors with no atom heavier than tellurium, r²SCAN's split-off energies were typically 5% under the measured ones (in Carrier and Wei, arXiv:cond-mat/0403409), while its gaps are usually too narrow, and its spin splittings have had only one test against measurement (Sakano et al., arXiv:1205.3005)."}, "notes": ["The bands, and so the gap, were made self-consistent with spin–orbit coupling, with no atom moved.", "The crystal has an inversion, which with time reversal keeps every level twofold, so no band's spins are split.", "Coordinates of k are in the reciprocal axes of the conventional cell.", "The remaining notes are on the crystal's structure and ground state.", "Few compounds of Pa have been made, so a missing competing phase is likelier than usual.", "The gap in r²SCAN+rVV10 is typically 20 to 30% too narrow, by our tests.", "With spin–orbit coupling a gap in r²SCAN+rVV10 is usually too narrow, so it needn't be nearer the real one than the gap without."], "caution": "The crystal's structure or ground state is in some doubt; see the notes after the results.", "structure": {"cell": {"a": 9.566, "b": 13.227, "c": 4.389}, "sites": [["Rb", "2a", 0, 0, 0], ["Rb", "4f", 0.25, 0.25, 0.5], ["Pa", "2b", 0.5, 0, 0], ["Se", "4h", 0.303, 0, 0.5], ["Se", "4i", 0, 0.2974, 0]], "relaxed_in": "r²SCAN+rVV10", "starting_structure": "a calculated one from the Alexandria database"}, "values": {"r²SCAN_gap_without_the_coupling_eV": 1.35, "r²SCAN_gap_with_the_coupling_eV": 1.08, "valence_top_at": "zone-boundary point k = (0, 1, 0)", "conduction_bottom_at": "near k = (0.5, 0.17, 0.5)", "valence_spin_splitting_meV": 0, "valence_spin_splitting_coefficient_α_eV_Å": 0, "conduction_spin_splitting_meV": 0, "conduction_spin_splitting_coefficient_α_eV_Å": 0}, "ground_state": {"method": "r²SCAN+rVV10", "program": "dft", "energy_above_hull_meV_per_atom": 41, "magnetic_order": "none"}, "notes_on_the_results": {"notes": ["Without the coupling, the conduction edge at the zone-boundary point k = (0.5, 0.5, 0.5) has three levels within 213 meV. With it, the second pair of levels there lies 419 meV higher than the first, and the third 685 meV higher. The closest fit to one threefold level has a split-off energy of 525 meV. That doesn't count as a value, since they may be unrelated f levels of Pa.", "Without the coupling, the valence edge isn't a threefold level that lies clear of the other bands, so it gets no split-off energy.", "The remaining notes are on the crystal's structure and ground state.", "The crystal lies 41 meV per atom above another structure of this formula, one built by analogy with a form of Rb₃USe₄, in space group P2/c."]}, "run_times": {"this_property": ["r²SCAN single point, 2 runs (8 atoms): 4 s (40 k-points) and 16 s (144 k-points) on 4 vCPUs.", "r²SCAN single point with band energies, 2 runs (8 atoms, 40 k-points): 15 s (bands at 19 k-points) and 17 s (bands at 64 k-points) on 4 vCPUs (Intel Xeon).", "r²SCAN+SOC single point with band energies (8 atoms, 40 k-points, with a search for the band edges over many further k-points): 9 s on 16 vCPUs (Intel Xeon).", "Together these used 5.9 vCPU-minutes."]}}